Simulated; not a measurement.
{"formula": "MoCoNi4", "space_group": "C2/m", "property": "plasma frequency and Fermi velocity", "method": {"name": "r²SCAN", "program": "The DFT code and BoltzTraP2 26.3.1", "known_error": "In our tests on 28 metals, its plasma frequencies missed the measured ones by 13% in the median and were mostly too high, most of all in the magnets Fe and FeSn, at 1.7 and 2.6 times the measured."}, "notes": ["BoltzTraP2 interpolated the bands from 2114 irreducible k-points. The sums over the Fermi surface are at 300 K, without spin–orbit coupling. The plasma frequency is Drude's, unscreened. All electrons are taken to have one mean free path λ, which isn't calculated. Correlations that make electrons heavier are left out.", "These are the figures of the magnetic order that is given, and can change much with that order.", "The remaining notes are on the crystal's structure and ground state.", "r²SCAN puts the magnetic metals Cr, Fe and Co too low in energy beside many of their compounds, so one that has been made can seem unstable, most of all where that element is among its competing phases.", "r²SCAN can give a metal moments that are too large, or that the real one lacks, and can choose the wrong order."], "values": {"plasma_frequency_eV": 3.04, "rms_fermi_velocity_1e5_m_per_s": 2.48, "resistivity_times_mean_free_path_1e-16_ohm_m2": 15.0, "lowest_plasma_frequency_eV": 2.64, "highest_plasma_frequency_eV": 3.37, "resistivity_times_mean_free_path_along_best_axis_1e-16_ohm_m2": 12.2, "resistivity_times_mean_free_path_along_worst_axis_1e-16_ohm_m2": 20.8, "spin_polarisation_of_current_percent": -14}, "structure": {"cell": {"a": 4.37, "b": 7.502, "c": 4.382, "beta": 109.25}, "sites": [["Mo", "2a", 0, 0, 0], ["Co", "2d", 0, 0.5, 0.5], ["Ni", "4g", 0, 0.335, 0], ["Ni", "4h", 0, 0.1685, 0.5]], "relaxed_in": "r²SCAN", "starting_structure": "a calculated one from the Alexandria database"}, "ground_state": {"method": "r²SCAN", "program": "dft", "energy_above_hull_meV_per_atom": 63, "magnetic_order": "ferromagnetic"}, "notes_on_the_results": {"notes": ["The plasma frequency is 3.37 eV at 2° from [101], 3.07 at 2° from [10−1] and 2.64 along b, with a root mean square of 3.04.", "The resistivity times λ is 12.2 × 10⁻¹⁶ Ω m² at 10° from [101], 14.3 at 11° from [10−1] and 20.8 along b, with a harmonic mean of 15.0.", "The mean plasma frequency is 2.00 eV for the majority spin and 2.29 eV for the minority spin, which add in squares. In these sums the two spins have 0.16 and 0.49 states per eV and atom, with root-mean-square velocities of 3.31 and 2.15 × 10⁵ m/s. With one relaxation time, the current's spin polarisation is 14%, in favour of the minority spin."]}, "run_times": {"this_property": ["r²SCAN single point with band energies, 9 runs (6 atoms, 1,452 k-points, spin-polarised): from 25 s (bands at 529 k-points) to 42 s (bands at 320 k-points) on 16 vCPUs (AMD EPYC), summing to 4.4 min.", "BoltzTraP2, band interpolation and Boltzmann transport, 3 runs (6 atoms): from 8 s (11 bands, 286 irreducible k-points) to 24 s (12 bands, 2,114 irreducible k-points) on 4 vCPUs (Intel Xeon), summing to 42 s.", "Together these used 73 vCPU-minutes."]}}